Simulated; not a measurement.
{"formula": "VNiPt2", "space_group": "I4/mmm", "property": "plasma frequency and Fermi velocity", "method": {"name": "r²SCAN", "program": "The DFT code and BoltzTraP2 26.3.1", "known_error": "In our tests on 28 metals, its plasma frequencies missed the measured ones by 13% in the median and were mostly too high, most of all in the magnets Fe and FeSn, at 1.7 and 2.6 times the measured."}, "notes": ["BoltzTraP2 interpolated the bands from 317 irreducible k-points. The sums over the Fermi surface are at 300 K, without spin–orbit coupling. The plasma frequency is Drude's, unscreened. All electrons are taken to have one mean free path λ, which isn't calculated. Correlations that make electrons heavier are left out.", "These are the figures of the magnetic order that is given, and can change much with that order.", "The remaining notes are on the crystal's structure and ground state.", "r²SCAN can give a metal moments that are too large, or that the real one lacks, and can choose the wrong order."], "structure": {"cell": {"a": 3.806, "c": 7.453}, "sites": [["V", "2a", 0, 0, 0], ["Ni", "2b", 0, 0, 0.5], ["Pt", "4d", 0, 0.5, 0.25]], "relaxed_in": "r²SCAN", "starting_structure": "a calculated one from the Open Quantum Materials Database"}, "values": {"plasma_frequency_eV": 3.93, "rms_fermi_velocity_1e5_m_per_s": 3.17, "resistivity_times_mean_free_path_1e-16_ohm_m2": 11.3, "lowest_plasma_frequency_eV": 3.43, "highest_plasma_frequency_eV": 4.16, "resistivity_times_mean_free_path_along_best_axis_1e-16_ohm_m2": 10.1, "resistivity_times_mean_free_path_along_worst_axis_1e-16_ohm_m2": 14.9}, "ground_state": {"method": "r²SCAN", "program": "dft", "energy_above_hull_meV_per_atom": 0, "magnetic_order": "antiferromagnetic"}, "notes_on_the_results": {"notes": ["The plasma frequency is 4.16 eV in the ab plane and 3.43 along c, with a root mean square of 3.93. On their own k-mesh, these sums have 0.80 states per eV and atom at the Fermi level.", "The resistivity times λ is 10.1 × 10⁻¹⁶ Ω m² in the ab plane and 14.9 along c, with a harmonic mean of 11.3."]}, "run_times": {"this_property": ["r²SCAN single point with band energies, 3 runs (8 atoms, 810 k-points, spin-polarised): from 19 s (bands at 124 k-points) to 30 s (bands at 320 k-points) on 16 vCPUs, summing to 71 s.", "BoltzTraP2, band interpolation and Boltzmann transport, 2 runs (8 atoms, 14 bands): 6 s (124 irreducible k-points) and 9 s (317 irreducible k-points) on 4 vCPUs (AMD EPYC).", "Together these used 20 vCPU-minutes."]}}